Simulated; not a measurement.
{"formula": "Cu2ZnSnSe3S", "space_group": "Cm", "property": "electronic permittivity and Born charges", "method": {"name": "HSE06 perturbation theory, with the ions held, on the structure from r²SCAN", "program": "dft", "known_error": "In our tests of HSE06 on 19 crystals without moments, the electronic permittivity was typically 2% from the measured one, and at worst 35% too low."}, "notes": ["HSE06, or a U, can also open a gap in a crystal that is really a metal, and an insulator's response then doesn't apply to it.", "The structure's stability wasn't tested in HSE06.", "The remaining notes are on the crystal's structure and ground state.", "The ground state's two gaps alone don't show whether spin–orbit coupling has inverted the bands.", "r²SCAN puts Cu's and Ag's filled d levels too high, so such a compound's gap is typically 0.6 to 1.1 eV too narrow, and can close."], "caution": "Some of these results are doubtful; see the notes after them.", "structure": {"cell": {"a": 7.919, "b": 7.966, "c": 6.894, "beta": 125.12}, "sites": [["Cu", "4b", 0, 0.2357, 0], ["Zn", "2a", -0.0032, 0, 0.4789], ["Sn", "2a", 0.4885, 0, 0.4852], ["Se", "2a", 0.615, 0, 0.2141], ["Se", "4b", 0.1282, 0.24, 0.7553], ["S", "2a", 0.1062, 0, 0.2249]], "relaxed_in": "r²SCAN", "starting_structure": "a calculated one from the Materials Project"}, "values": {"electronic_permittivity": null, "refractive_index": null, "principal_refractive_indices": null, "birefringence": null, "reflectance_below_the_gap": null, "electronic_polarisability_Å3_per_formula_unit": null, "electronic_permittivity_tensor": null, "born_charges_e": null}, "ground_state": {"method": "r²SCAN", "program": "dft", "energy_above_hull_meV_per_atom": 20, "magnetic_order": "none"}, "notes_on_the_results": {"notes": ["The numbers that follow are only as calculated, and are too unsure to count as results. The response to a field didn't converge with the k-points of our usual mesh, and no finer one was run.", "Electronic permittivity ε∞, with the ions held: 7.63 along b, and from 7.46 to 8.18 in the plane of a and c, with a mean of 7.76. Well below the gap and above the vibrations, the mean gives a refractive index of 2.785, and the birefringence is 0.128.", "Born charges in e, as means over directions: Cu +0.93, Zn +2.18 (principal values +1.80, +2.36 and +2.38), Sn +2.98, Se1 −1.71 (principal values −2.36, −1.54 and −1.23), Se2 −1.67 (principal values −2.32, −1.56 and −1.14), S −1.96 (principal values −2.75, −1.81 and −1.33).", "The crystal has no gap in r²SCAN, and a separate run found one of 0.72 eV in HSE06. Band gap in HSE06, with spin–orbit coupling: 0.68 eV, against 0.72 eV without it.", "Where the gap without exact exchange is narrow or closed, as it is here, HSE06's electronic permittivity can be far off."]}, "run_times": {"this_property": ["HSE06 single point (8 atoms, 48 k-points): 32 s on 16 vCPUs (AMD EPYC).", "HSE06 DFPT permittivity and Born charges with their ground state (8 atoms, 48 k-points): 17 min on 16 vCPUs (AMD EPYC).", "Together these used 4.8 vCPU-hours."]}}